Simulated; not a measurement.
{"formula": "Sr2ZnBiP", "space_group": "P2_1/m", "property": "surface energy and band edges", "of": {"face": "(1 0 0)", "termination": "P, with Sr at 0.17 Å beneath it as cut"}, "method": {"name": "r²SCAN+rVV10 on a slab, with HSE06 for the band edges that are marked so", "program": "dft", "known_error": "In our tests on ten faces, ionisation energies were on average 0.4 eV off in HSE06 and 0.8 in r²SCAN, and up to 1.1 and 1.7 too low (MgO), and seven faces' affinities 0.3 and 0.4 eV off on average, and up to 0.9 and 1.2; the surface energy is untested."}, "notes": ["The cut breaks 4.8 Sr–Bi (3.64 Å) and 4.8 Sr–P (2.94 Å) bonds per nm², for the two new faces together.", "The slab is bare and stoichiometric. A learned potential (PET-OMat) chose its cut and starting positions, from which r²SCAN+rVV10 relaxed it, with its middle held. A reconstruction may have been missed.", "The remaining notes are on the crystal's structure and ground state.", "Without spin–orbit coupling, the gap in r²SCAN+rVV10 of a compound of Pb, Bi or Po can be far wider than the real one, as it is in PbTe and Bi₂Te₃.", "With spin–orbit coupling a gap in r²SCAN+rVV10 is usually too narrow, so it needn't be nearer the real one than the gap without."], "values": {"surface_energy_J_per_m2": 0.48, "ionisation_energy_eV": 3.24, "electron_affinity_eV": 2.67, "ionisation_energy_hse06_eV": 3.37, "electron_affinity_hse06_eV": 2.53, "gap_at_face_eV": 0.57, "tensile_surface_stress_averaged_over_directions_N_per_m": 0.7, "outer_atoms_move_out_from_slab_middle_A": {"P": 0.12}}, "structure": {"cell": {"a": 7.585, "b": 4.484, "c": 9.378, "beta": 106.74}, "sites": [["Sr", "2e", 0.1946, 0.25, 0.3932], ["Sr", "2e", 0.2259, 0.25, 0.9733], ["Zn", "2e", 0.5191, 0.25, 0.74], ["Bi", "2e", 0.6938, 0.25, 0.3014], ["P", "2e", 0.8286, 0.25, 0.8235]], "relaxed_in": "r²SCAN+rVV10", "starting_structure": "a calculated one from the Alexandria database", "slab": {"atoms": 30, "thickness_A": 21.8, "surface_cell": {"a": 4.48, "b": 9.38, "gamma": 90.0}}}, "ground_state": {"method": "r²SCAN+rVV10", "program": "dft", "energy_above_hull_meV_per_atom": 3, "magnetic_order": "none"}, "notes_on_the_results": {"notes": ["The values leave out spin–orbit coupling, which takes the crystal's gap from 0.57 to 0.43 eV, and can move both band edges."]}, "run_times": {"this_property": ["The learned potential PET-OMat, first guess at the structure, which DFT may not use (10 atoms): 10 s on 4 vCPUs (AMD EPYC).", "The learned potential PET-OMat, screening and relaxations of candidate slabs, 3 runs (at most 128 atoms): from 22 s (1 face) to 4.2 min (15 faces) on 16 vCPUs, summing to 5.4 min.", "r²SCAN+rVV10 relaxation in a fixed cell, 6 runs (15 k-points, cell with vacuum): from 18 s to 53 s (both of those: 20 atoms, 5 steps) on 16 vCPUs, summing to 3.1 min.", "r²SCAN+rVV10 single point, 7 runs: from 4 s (10 atoms, 126 k-points) to 25 s (30 atoms, 28 k-points, cell with vacuum) on 16 vCPUs (AMD EPYC), summing to 1.7 min.", "r²SCAN+rVV10 single point, 5 runs: from 16 s (10 atoms, 105 k-points) to 26 s (20 atoms, 8 k-points, cell with vacuum) on 4 vCPUs (AMD EPYC), summing to 1.7 min.", "r²SCAN+rVV10 single point with band energies, 3 runs (30 atoms, cell with vacuum): from 37 s (28 k-points, bands at 26 k-points) to 39 s (21 k-points, bands at 21 k-points) on 16 vCPUs (AMD EPYC), summing to 1.9 min.", "r²SCAN+rVV10 single point with band energies, 2 runs (10 atoms, bands at 1 k-point): 12 s (50 k-points) and 12 s (72 k-points) on 4 vCPUs (AMD EPYC).", "HSE06 single point with band energies (10 atoms, 50 k-points, bands at 1 k-point): 20 s on 16 vCPUs (AMD EPYC).", "HSE06 single point, 3 runs (20 atoms, cell with vacuum): from 30 s (8 k-points) to 45 s (12 k-points) on 16 vCPUs (AMD EPYC), summing to 1.9 min.", "Together these used 4.0 vCPU-hours.", "These runs were for 3 cuts of its faces together."]}}